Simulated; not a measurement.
{"formula": "PtAu5Zn8", "space_group": "I-4", "property": "optical response and colour of a metal", "method": {"name": "r²SCAN", "program": "dft", "known_error": "In our tests on 21 metals, its reflectance near 633 nm missed the measured one by 4 percentage points in the median, but by 19 to 28 in copper, TiN and AuAl₂, and in an earlier test by 38 in VN."}, "notes": ["The spectrum is that of independent particles, without local fields or spin–orbit coupling. The free electrons' damping isn't calculated, but taken as 0.1 eV. The transitions between bands are smeared by 0.1 eV, and their lifetimes, which would smooth peaks and dips, are left out.", "A reflectance is a flat surface's at normal incidence, and the colour is that of its mirror reflection in daylight. They and ε are means over polarisations. The film is free-standing and has that mean ε, and the sunlight is AM1.5G. The sphere is far smaller than the wavelength, and a value for a range is a mean over photon energy.", "r²SCAN puts the filled d bands of Au too high, so any transitions from them begin too low, in a true metal by some tenths of an eV.", "The lowest plasmon is taken as the first energy at which ε₁ rises through zero with an ε₂ under 2, or under 5 if that zero is sharp. The strongest peak of energy loss can lie far higher. Over 8 eV ε₁ often grazes zero, so the plasmon can be many eV wide, and another zero could have counted. Its energy hasn't been tested against measurement."], "values": {"unscreened_plasma_energy_of_free_electrons_eV": 5.94, "least_unscreened_plasma_energy_over_polarisations_eV": 5.79, "polarisation_of_plasmon_and_onset": "none, as they are those of the mean ε", "lowest_plasmon_eV": 11.7, "interband_onset_eV": null, "reflectance_percent": {"450 nm": 77, "550 nm": 80, "633 nm": 82, "650 nm": 82}, "permittivity_at_633_nm": {"ε1": -25, "ε2": 17}, "interband_ε2": {"0.5 eV": 162, "0.75 eV": 113, "1 eV": 62, "1.25 eV": 42, "1.5 eV": 30, "2 eV": 16, "3 eV": 5.7, "5 eV": 4.7}, "plasmonic_quality_−ε1/ε2_at_633_nm": 1.5, "colour_CIELAB": {"L*": 92, "a*": 1, "b*": 3, "C*": 3}, "sunlight_absorbed_by_an_opaque_piece_percent": 19, "daylight_through_a_10_nm_film_percent": 22, "width_of_hyperbolic_range_eV": 0.0, "absorption_of_a_small_sphere_in_water_um2_per_um3": {"400 to 700 nm": 12, "700 to 1350 nm": 1.8}, "mean_interband_ε2_from_800_to_2500_nm": 75}, "structure": {"cell": {"a": 7.446, "c": 8.198}, "sites": [["Pt", "2a", 0, 0, 0], ["Au", "2c", 0, 0.5, 0.25], ["Au", "8g", 0.1203, 0.2221, 0.5877], ["Zn", "8g", 0.0711, 0.3274, 0.9205], ["Zn", "8g", 0.0958, 0.1678, 0.2572]], "relaxed_in": "r²SCAN", "starting_structure": "a calculated one from the Alexandria database"}, "ground_state": {"method": "r²SCAN", "program": "dft", "energy_above_hull_meV_per_atom": 82, "magnetic_order": "none"}, "notes_on_the_results": {"notes": ["The free electrons' plasma energy is 5.94 eV (5.8 across c and 6.2 along c). With the transitions between bands, the lowest plasmon lies at 11.70 eV, where the mean ε₁ rises through zero and ε₂, with the free electrons' part, is 1.7.", "The mean ε₂ of the transitions between bands is already over 1 at 0.3 eV, the lowest energy that is looked at, so no onset is given. A clear window, in which it stays under 1 just above the plasmon, is looked for only where the plasmon lies under 5 eV.", "At 633 nm, depending on the polarisation, it reflects 81% across c and 85% along c, a contrast of 4 points.", "The absorption of a small sphere of it in water has no strong, clear peak between 0.5 and 5 eV, but rises to 103 μm² per μm³ by 5 eV. The sphere's plasmon needs ε₁ near −3.5 and a small ε₂."]}, "run_times": {"this_property": ["r²SCAN single point with independent-particle optics (14 atoms, 256 k-points, 181 bands, k·p interpolation between the k-points): 3.6 min on 4 vCPUs (Intel Xeon)."]}}